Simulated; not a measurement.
{"formula": "SrO", "space_group": "Fm-3m", "property": "the elastic constants, and the bulk, shear and Young's moduli, in a hybrid", "method": {"name": "small strains in a hybrid, starting from the crystal as relaxed in B3LYP", "program": "dft", "run_in": "B3LYP", "as_run": ["The DFT code strained the relaxed crystal in B3LYP. Its stresses are corrected for a coarse k-mesh by runs of r²SCAN."], "in_general": "The crystal is strained slightly along each independent direction, in the hybrid that relaxed it and its own magnetic order. Each cell's atoms are relaxed on a coarse k-mesh, and r²SCAN's change of stress on a fine one corrects for that, except in a magnetic or correlated insulator, or where a strain nearly closes r²SCAN's gap. The moduli are Hill's means at 0 K. The DFT code relaxes the crystal and each strained cell's atoms, and gives the stresses. Our own scripts combine them and fit the constants."}, "notes": ["The DFT code strained the relaxed crystal in B3LYP. Its stresses are corrected for a coarse k-mesh by runs of r²SCAN."], "structure": {"cell": {"a": 5.203}, "sites": [["Sr", "4a", 0, 0, 0], ["O", "4b", 0.5, 0.5, 0.5]], "relaxed_in": "B3LYP", "starting_structure": "a measured one from the Crystallography Open Database"}, "values": {"bulk_modulus_in_GPa": 88, "shear_modulus_in_GPa": 58, "Young's_modulus_in_GPa": 142}, "notes_on_the_results": {"notes": ["Elastic constants in GPa (atoms relaxed under strains of about 1%): C₁₁ = 164, C₁₂ = 50.3, C₄₄ = 58.2.", "A polycrystal, by Hill's mean: bulk modulus 88.2 GPa, shear modulus 57.6 GPa, Young's modulus 142 GPa, Poisson's ratio 0.23.", "Held at the hybrid's lattice and not its own, and with its atoms relaxed, r²SCAN gives a bulk modulus of 83.8 GPa and a shear modulus of 56.7 GPa."]}, "run_times": {"this_calculation": ["r²SCAN relaxation in a fixed cell for the elastic constants, 3 runs (2 atoms, 8×8×8 k-mesh, 1 step): 1 to 2 s each on 4 vCPUs (AMD EPYC), summing to 5 s.", "B3LYP relaxation in a fixed cell for the elastic constants, 2 runs (2 atoms, 5×5×5 k-mesh, 1 step): 6 to 7 s each on 16 vCPUs (AMD EPYC).", "r²SCAN single point for the elastic constants, 4 runs (2 atoms): from 1 s (5×5×5 k-mesh) to 1 s (8×8×8 k-mesh) on 4 vCPUs (AMD EPYC), summing to 4 s.", "Together these used 4.1 vCPU-minutes."]}}